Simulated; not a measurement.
{"formula": "NiHfON", "space_group": "P2_1/m", "property": "magnetic moments under pressure", "method": {"name": "r²SCAN, from cells of slightly less and more volume with the shape and atoms relaxed, at 0 K", "program": "dft", "known_error": "In our tests of r²SCAN on three strongly magnetic metals, the net moment's fall with pressure was within 12% of the measured one in two of them, but three times too small in YFe₂, and in 29 crystals whose d ln m/d ln V was 1 or more, another meta-GGA found no magnetic order in half, and typically differed by a factor of two in the rest."}, "notes": ["The values leave out spin–orbit coupling."], "caution": "The crystal's structure or ground state is in some doubt; see the notes after the results.", "values": {"log_moment_slope_with_log_volume": 8.65, "hydrostatic_bulk_modulus_GPa": 173}, "structure": {"cell": {"a": 3.13, "b": 3.428, "c": 7.808, "beta": 90.44}, "sites": [["Ni", "2e", 0.2473, 0.25, 0.0634], ["Hf", "2e", 0.7545, 0.25, 0.6668], ["O", "2e", 0.2504, 0.25, 0.4885], ["N", "2e", 0.7482, 0.25, 0.2065]], "relaxed_in": "r²SCAN", "starting_structure": "a calculated one from the Open Quantum Materials Database"}, "ground_state": {"method": "r²SCAN", "program": "dft", "energy_above_hull_meV_per_atom": 504, "magnetic_order": "antiferromagnetic"}, "notes_on_the_results": {"notes": ["With 2% less and more volume (steps of 0.02 in ln V), and the shape and atoms relaxed, in the same magnetic order, the pressure changes by +3.70 and −3.21 GPa, which is a bulk modulus of 173 GPa. Each 1% of volume changes a by 0.17%, b by 0.25% and c by 0.59%, and the angles too.", "The integral of the spin density's size, which is 0.10 μB per atom, changes by −18.00% when squeezed and by +16.58% when stretched, so d ln m/d ln V is 8.65.", "The remaining notes are on the crystal's structure and ground state.", "The crystal's structure is within 0.1 Å of space group Pmmn.", "The crystal's relaxation began in space group P4/nmm with 8 atoms in the primitive cell, and didn't keep that symmetry.", "DFT often gives a metal weak moments that the real one lacks, so this one's may not be real.", "Against the structure on which the magnetic orders were first compared, the lowest one's relaxation strains the crystal by up to 4.8% and shifts atoms by up to 0.50 Å."]}, "run_times": {"this_property": ["r²SCAN relaxation in a fixed cell, 9 runs (16 atoms, 540 k-points, spin-polarised): from 49 s (4 steps) to 2.0 min (6 steps) on 16 vCPUs (AMD EPYC), summing to 12 min."]}}